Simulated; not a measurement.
{"formula": "CaSb2F8", "space_group": "C2/m", "property": "Mössbauer parameters", "of": {"nucleus": "121Sb"}, "method": {"name": "r²SCAN+rVV10", "program": "dft", "known_error": "In our tests its isomer shifts missed 16 measured ones by 0.5 mm/s on average, and its quadrupole couplings missed 83 measured ones of various elements, three of them Sb's, by 10% in the median."}, "notes": ["The parameters are for atoms at rest. Velocities are for the γ ray of 37.13 keV. The coupling is eQVzz, for the ground level's tabulated quadrupole moment Q of −543 mb (Stone, IAEA, INDC(NDS)-0833, 2021).", "The isomer shift is against InSb, from the density at the nucleus by a straight line that is fitted to the measured shifts of 16 sites. In our tests that line put InSb itself at +0.47 mm/s, and not at zero. How well it ranks similar crystals hasn't been tested.", "Spin–orbit coupling is left out, which can move the gradients at and beside Sb. In our tests it moved some heavy elements' by next to nothing, and Bi's in Bi₂Se₃ by over half.", "The remaining notes are on the crystal's structure and ground state.", "The gap of a halide in r²SCAN+rVV10 is typically 25 to 35% too narrow, by our tests."], "values": {"sites": {"Sb": {"isomer_shift_mm_per_s": -6.86, "quadrupole_coupling_mm_per_s": 14.25, "Vzz_1e21_V_per_m2": -32.5, "asymmetry": 0.25, "Vzz_axis": "at 33° to its shortest bond (to F)"}}}, "structure": {"cell": {"a": 9.615, "b": 7.192, "c": 5.158, "beta": 106.9}, "sites": [["Ca", "2a", 0, 0, 0], ["Sb", "4i", 0.3389, 0, 0.6805], ["F", "4i", 0.1377, 0, 0.7041], ["F", "4i", 0.3891, 0, 0.0806], ["F", "8j", 0.1554, 0.2121, 0.2395]], "relaxed_in": "r²SCAN+rVV10", "starting_structure": "a calculated one from the Alexandria database"}, "ground_state": {"method": "r²SCAN+rVV10", "program": "dft", "energy_above_hull_meV_per_atom": 23, "magnetic_order": "none"}, "notes_on_the_results": {"notes": ["By Löwdin's projections, Sb's valence shell holds 1.77 s and 1.49 p electrons, of which the p orbital along the axis of Vzz holds 0.65 electrons, and the two across it 0.42 each on average. These counts move charge from anions to cations, so they compare only between sites with like neighbours, and to about 0.03 electron. In our tests such counts followed large changes of a gradient, but not always those of about 10%. In a few test crystals an s electron was worth about −19 mm/s of shift, and a p electron +1."]}, "run_times": {"this_property": ["r²SCAN+rVV10 single point with electric field gradients (11 atoms, 224 k-points): 7 s on 16 vCPUs (AMD EPYC).", "r²SCAN+rVV10 single point (11 atoms, 224 k-points): 8 s on 16 vCPUs (AMD EPYC).", "Together these used 4.0 vCPU-minutes."]}}